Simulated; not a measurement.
{"formula": "Li2MoO4", "space_group": "R-3", "property": "relaxed structure and ground state", "method": {"name": "r²SCAN+D4", "program": "dft", "in_general": "The crystal is relaxed with density functional theory in a plane-wave PAW code, using r²SCAN+D4, with spin. That is r²SCAN, a meta-GGA functional, with the D4 correction for dispersion forces. DFT starts from a learned potential's guess (PET-MAD or PET-OMat) where that lies near the starting structure, and from the starting structure too where the guess goes far. A few collinear magnetic orders are tried wherever a moment survives, and the relaxation keeps the starting symmetry unless such an order lowers it. All this is at 0 K, for perfectly ordered crystals, without zero-point energy, spin–orbit coupling or a Hubbard U. D4 adds an attraction between pairs of atoms, whose strength goes by their elements, their numbers of neighbours and their estimated charges, and a term for triples. For many elements the pairs' strength can change abruptly with the number of neighbours, which put steps of up to 40 meV per atom in the energies of their measured crystals as we scaled the cells. Such steps turned up with Be, Na, Mg, K, Ca, Cr, Mn, Fe, Co, Ni, Rb, Sr, Tc, Ru, Pd, In, Sn, Cs, Ba, Eu, Re, Os, Tl and Pb, though seldom with some of them. Smaller ones, of up to about 7 meV per atom, also turned up with some of the other elements, most often Mo and W."}, "structure": {"cell": {"a": 14.25, "c": 9.507}, "sites": [["Li", "18f", 0.0194, 0.2116, 0.414], ["Li", "18f", 0.0236, 0.2141, 0.0848], ["Mo", "18f", 0.0198, 0.2153, 0.7493], ["O", "18f", 0.0013, 0.3286, 0.7481], ["O", "18f", 0.0881, 0.214, 0.5947], ["O", "18f", 0.0902, 0.2154, 0.9032], ["O", "18f", 0.0983, 0.2084, 0.2499]], "relaxed_in": "r²SCAN+D4", "starting_structure": "a measured one from the Crystallography Open Database", "before_relaxation": {"space_group": "R-3", "cell": {"a": 14.318, "c": 9.576}, "sites": [["Li", "18f", 0.0194, 0.2117, 0.4139], ["Li", "18f", 0.0242, 0.2136, 0.0851], ["Mo", "18f", 0.0193, 0.2151, 0.7494], ["O", "18f", 0.0019, 0.3283, 0.7487], ["O", "18f", 0.0875, 0.2138, 0.5965], ["O", "18f", 0.0889, 0.2145, 0.9019], ["O", "18f", 0.0996, 0.2098, 0.2502]]}}, "values": {"volume_Å3_per_atom": 13.27, "density_g_per_cm3": 3.11, "formation_energy_eV_per_atom": -2.341, "band_gap_eV": 4.84, "least_direct_gap_eV": 4.88, "magnetic_order": "none"}, "measured": ["Measured at 150 K: a = 14.318 Å and c = 9.576 Å (Yip et al., Dalton Transactions, 2009; COD 7024042). The relaxed volume is 1.7% smaller. In the measured cell, the relaxed fractional coordinates put every atom within 0.03 Å of its measured place."], "notes_on_the_results": {"notes": ["Relaxed Li₂MoO₄: space group R-3, 42 atoms in the primitive cell, 13.27 Å³ per atom, 3.11 g/cm³", "Neighbours: Li1 and Li2 have 4 O at 1.92 to 1.97 Å [LiO₄ tetrahedron, angles 100 to 116°]. Mo has 4 O (1 at 1.76 and 3 at 1.77 Å) [MoO₄ tetrahedron]. O1, O2, O3 and O4 have 1 Mo at 1.76 to 1.77 Å and 2 Li at 1.92 to 1.97 Å. The shortest Li–Li distance is 3.13 Å and Li–Mo 3.19 Å.", "Formation energy: −2.341 eV per atom, from bcc Li (space group Im-3m), bcc Mo (space group Im-3m) and O₂ molecules.", "Magnetism: no moments survive from a start with parallel spins.", "Band gap (r²SCAN+D4): 4.84 eV, indirect, from Γ to a point near k = (1, −0.04, 0.01). The least direct gap is 4.88 eV, at a point near k = (0.83, −0.82, 0.02). Here k is in the reciprocal axes of the conventional cell."]}, "run_times": {"this_calculation": ["The learned potential PET-MAD, first guess at the structure, which DFT may not use (42 atoms): 11 s on 4 vCPUs (AMD EPYC).", "r²SCAN+D4 single point, 2 runs (42 atoms): 17 s (3×3×3 k-mesh, spin-polarised) and 23 s (80 k-points) on 16 vCPUs.", "r²SCAN+D4 relaxation (42 atoms, 3×3×3 k-mesh, 5 steps): 11 s on 16 vCPUs (AMD EPYC).", "r²SCAN+D4 single point with band energies, 3 runs (42 atoms, 3×3×3 k-mesh): from 11 s (bands at 19 k-points) to 16 s (bands at 23 k-points) on 16 vCPUs (Intel Xeon), summing to 43 s.", "Together these used 26 vCPU-minutes."]}}